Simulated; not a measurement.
{"formula": "LiV3O8", "space_group": "P2_1/m", "property": "relaxed structure and ground state", "method": {"name": "vdW-DF3-opt2", "program": "VASP 6.6.1", "in_general": "The crystal is relaxed with density functional theory in VASP, a plane-wave PAW code, using vdW-DF3-opt2, a nonlocal van der Waals functional, with spin. DFT starts from a learned potential's guess (PET-MAD or PET-OMat) where that lies near the starting structure, and from the starting structure too where the guess goes far. A few collinear magnetic orders are tried wherever a moment survives, and the relaxation keeps the starting symmetry unless such an order lowers it. All this is at 0 K, for perfectly ordered crystals, without zero-point energy, spin–orbit coupling or a Hubbard U. VASP gives the energies, forces and stresses, and our own optimiser moves the atoms and the cell, with the stress corrected for the finite cutoff."}, "values": {"volume_Å3_per_atom": 11.18, "density_g_per_cm3": 3.56, "formation_energy_eV_per_atom": -2.483, "band_gap_eV": 1.57, "least_direct_gap_eV": 1.88, "magnetic_order": "none"}, "structure": {"cell": {"a": 6.643, "b": 3.555, "c": 11.736, "beta": 104.4}, "sites": [["Li", "2e", 0.1843, 0.25, 0.1811], ["V", "2e", 0.6975, 0.25, 0.0389], ["V", "2e", 0.7294, 0.25, 0.3069], ["V", "2e", 0.8673, 0.25, 0.5803], ["O", "2e", 0.0531, 0.25, 0.4296], ["O", "2e", 0.1814, 0.25, 0.6755], ["O", "2e", 0.3926, 0.25, 0.9578], ["O", "2e", 0.5015, 0.25, 0.2183], ["O", "2e", 0.6646, 0.25, 0.4505], ["O", "2e", 0.7605, 0.25, 0.6894], ["O", "2e", 0.8258, 0.25, 0.9381], ["O", "2e", 0.8771, 0.25, 0.1743]], "relaxed_in": "vdW-DF3-opt2", "starting_structure": "a calculated one from the Materials Project", "before_relaxation": {"space_group": "P2_1/m", "cell": {"a": 6.658, "b": 3.557, "c": 11.718, "beta": 104.44}, "sites": [["Li", "2e", 0.1839, 0.25, 0.1822], ["V", "2e", 0.6966, 0.25, 0.0385], ["V", "2e", 0.7292, 0.25, 0.307], ["V", "2e", 0.8699, 0.25, 0.5809], ["O", "2e", 0.0508, 0.25, 0.4286], ["O", "2e", 0.1827, 0.25, 0.6751], ["O", "2e", 0.3929, 0.25, 0.9582], ["O", "2e", 0.5001, 0.25, 0.2186], ["O", "2e", 0.6666, 0.25, 0.4515], ["O", "2e", 0.764, 0.25, 0.691], ["O", "2e", 0.8253, 0.25, 0.9375], ["O", "2e", 0.8752, 0.25, 0.1745]]}}, "notes_on_the_results": {"notes": ["Relaxed LiV₃O₈: space group P2_1/m, 24 atoms in the primitive cell, 11.18 Å³ per atom, 3.56 g/cm³", "Neighbours: Li has 6 O at 2.02 to 2.31 Å [LiO₆ octahedron, uneven bonds, angles 77 to 104°]. V1 has 5 O at 1.62 to 2.01 Å [distorted VO₅ square pyramid]. V2 has 6 O (1 at 1.61 and 5 at 1.84 to 2.27 Å) [VO₆ octahedron, uneven bonds, angles 73 to 107°]. V3 has 6 O (4 at 1.61 to 1.87, 1 at 2.11 and 1 at 2.39 Å) [VO₆ octahedron, uneven bonds, angles 75 to 107°]. O1 has 4 V (2 at 1.87, 1 at 2.27 and 1 at 2.39 Å, the nearest two 145° apart). O2 has 3 V (2 at 1.87 and 1 at 2.11 Å, the nearest two 144° apart). O3 has 3 V (2 at 1.88 and 1 at 2.01 Å). O4 has 1 V at 1.61 Å and 1 Li at 2.04 Å. O5 has 2 V at 1.76 and 1.84 Å (119° apart). O6 and O7 have 1 V at 1.61 to 1.62 Å and 2 Li at 2.25 to 2.31 Å. O8 has 2 V at 1.73 and 2.04 Å and 1 Li at 2.02 Å. The shortest V–V distance is 3.10 Å, Li–V 3.25 Å and Li–Li 3.55 Å.", "Formation energy: −2.483 eV per atom, from bcc Li (space group Im-3m), bcc V (space group Im-3m) and O₂ molecules.", "Magnetism: no moments survive from a start with parallel spins.", "Band gap (vdW-DF3-opt2): 1.57 eV, indirect, from a point near k = (0.49, 0.45, −0.47) to the zone-boundary point k = (0.5, 0, 0). The least direct gap is 1.88 eV, at a point near k = (0.3, 0, −0.17). Here k is in the reciprocal axes of the conventional cell."]}, "run_times": {"this_calculation": ["The learned potential PET-OMat, first guess at the structure, which DFT may not use (24 atoms): 15 s on 4 vCPUs (AMD EPYC).", "VASP, vdW-DF3-opt2 single point, 2 runs (24 atoms): 74 s (18 k-points, spin-polarised, light settings) and 3.3 min (72 k-points) on 32 vCPUs (AMD EPYC).", "The learned potential PET-OMat, finite-difference Hessian to precondition DFT's relaxation (24 atoms): 20 s on 4 vCPUs (AMD EPYC).", "VASP, vdW-DF3-opt2 relaxation (24 atoms, 18 k-points, 5 steps): 6.6 min on 32 vCPUs (AMD EPYC).", "VASP, vdW-DF3-opt2 single point with band energies (24 atoms, 40 k-points, bands at 155 k-points): 11 min on 32 vCPUs (AMD EPYC).", "Together these used 12 vCPU-hours."]}}